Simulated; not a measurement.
{"formula": "MgZnSe2", "space_group": "I-42d", "property": "band gap under pressure", "method": {"name": "r²SCAN+rVV10, from cells of slightly less and more volume with the shape and atoms relaxed, at 0 K", "program": "dft", "known_error": "In our tests of r²SCAN on nine mostly stiff crystals without moments, the gap's dE/d ln V was on average 1.0 eV from the measured one and its dE/dP 7 meV per GPa, though a soft crystal's error per GPa can be many times that."}, "notes": ["The remaining notes are on the crystal's structure and ground state.", "The gap in r²SCAN+rVV10 is typically 20 to 30% too narrow, by our tests."], "values": {"gap_slope_with_pressure_meV_per_GPa": 76.6, "gap_slope_with_log_volume_eV": -4.49, "least_direct_gap_slope_with_log_volume_eV": -4.49, "hydrostatic_bulk_modulus_GPa": 58.6}, "structure": {"cell": {"a": 5.8, "c": 11.514}, "sites": [["Mg", "4a", 0, 0, 0], ["Zn", "4b", 0, 0, 0.5], ["Se", "8d", 0.2657, 0.25, 0.125]], "relaxed_in": "r²SCAN+rVV10", "starting_structure": "a calculated one from the Alexandria database"}, "ground_state": {"method": "r²SCAN+rVV10", "program": "dft", "energy_above_hull_meV_per_atom": 25, "band_gap_eV": 2.58, "magnetic_order": "none"}, "notes_on_the_results": {"notes": ["With 2% less and more volume (steps of 0.02 in ln V), and the shape and atoms relaxed, the pressure changes by +1.22 and −1.12 GPa, which is a bulk modulus of 58.6 GPa. Each 1% of volume changes a by 0.33% and c by 0.34%.", "The r²SCAN+rVV10 gap changes by +90 meV when squeezed and by −89 meV when stretched, so dE/d ln V is −4.49 eV and dE/dP is 76.6 meV per GPa.", "The gap stays direct, so the least direct gap has nearly the same slope."]}, "run_times": {"this_property": ["r²SCAN+rVV10 relaxation in a fixed cell, 5 runs (8 atoms, 200 k-points): from 6 s (1 step) to 9 s (2 steps) on 16 vCPUs (AMD EPYC), summing to 36 s.", "r²SCAN+rVV10 single point with band energies, 3 runs (8 atoms, 75 k-points, bands at 37 k-points): 9 s each on 4 vCPUs (AMD EPYC), summing to 27 s.", "Together these used 11 vCPU-minutes."]}}